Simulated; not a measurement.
{"formula": "BaCaAu4", "space_group": "P6/mmm", "property": "orbital make-up of the electronic states", "method": {"name": "r²SCAN, with Löwdin's projections of the states", "program": "our DFT code", "known_error": "In our tests on 61 crystals, our DFT code and VASP agreed within 0.05 eV on a centre and 1 point on a share nine times in ten, but another choice of orbitals often changes a share by 10 to 60% of itself, and typically moves a centre by 0.1 eV, or by 0.3 for an early metal's d and 0.7 for a metal's p."}, "notes": ["Our DFT code projects the states on free atoms' orbitals, made orthogonal by Löwdin's method, and our own script averages over energy, so counts and shares are approximate.", "A shell's centre is the mean energy of the middle 80% of its filled states, over all its element's atoms, and its marks are the means around their 10% and 90% points. Its count includes its share of the bonds, so a formally empty shell has one too.", "Energies are from the Fermi level, and states are counted down to −12 eV, or −17 for Ba 5p. A shell may have gaps between its marks, so its centre is a mean and needn't be a level. Weight in a distant band can pull a mark far out, and the centre too.", "Densities of states are of both spins, and are converged to about 5%, except beside narrow peaks and in dips. Those at the Fermi level are averaged over about 0.1 eV, so beside a steep edge they take in its tail.", "The empty d shells of Ba and Ca are projected on for the shares, and not for the counts.", "The d shells of Ba and Ca are wide enough to take in part of the neighbours' states, so their weight at the Fermi level can be too high.", "These states are calculated without spin–orbit coupling, which would split Au 5d and Ba 5p."], "caution": "Some of these results are doubtful; see the notes after them.", "values": {"filled_shells": {"Ba 5p": {"electrons_per_atom": 6.0, "centre_eV": -14.02, "lower_mark_eV": -14.1, "upper_mark_eV": -13.9}, "Au 5d": {"electrons_per_atom": 9.8, "centre_eV": -4.44, "lower_mark_eV": -5.7, "upper_mark_eV": -3.1}}, "states_at_the_fermi_level_per_eV_per_atom": 0.28, "mean_states_per_eV_per_atom_in_ranges_from_the_fermi_level": {"−1.5 to 0 eV": 0.25, "−0.3 to 0 eV": 0.25, "0 to 0.3 eV": 0.36, "0 to 1.5 eV": 0.58}, "shares_at_the_fermi_level_percent": {"Ba 5d": 22, "Ca 3d": 12, "Au 5d": 9, "the rest": 58}, "states_at_the_fermi_level_per_eV_per_atom_of_its_element": {"Ba 5d": 0.37, "Ca 3d": 0.2, "Au 5d": 0.037}}, "structure": {"cell": {"a": 4.766, "c": 7.752}, "sites": [["Ba", "1a", 0, 0, 0], ["Ca", "1b", 0, 0, 0.5], ["Au", "4h", "1/3", "2/3", 0.2915]], "relaxed_in": "r²SCAN", "starting_structure": "a calculated one from the Alexandria database"}, "ground_state": {"method": "r²SCAN", "program": "our DFT code", "energy_above_hull_meV_per_atom": 0, "magnetic_order": "none"}, "notes_on_the_results": {"notes": ["Within 1.5 eV of the Fermi level the density of states, per eV and atom and averaged over about 0.1 eV, is highest (0.78) at +1.30 eV. Within 1.5 eV of the Fermi level it is lowest (0.23) at −1.10 eV.", "The rest of the states lies in shells that aren't named, such as most elements' outer s, or in no orbital, as between the atoms. At the Fermi level it is so large that the named shells are a poor description. Most metals' empty p shells aren't projected on, so their neighbours' counts and shares take in part of that weight."]}, "run_times": {"this_property": ["Our DFT code, r²SCAN single point with density of states, 2 runs (6 atoms, 405 k-points, 2,304-point k-mesh for the density of states): 29 s each on 4 vCPUs (AMD EPYC).", "Of these, the runs added for the analysis of the shells (methods run: r²SCAN) used 1.9 vCPU-minutes.", "Of these, the runs added for the analysis of the Fermi level (methods run: r²SCAN) used 1.9 vCPU-minutes.", "A calculation may also rest on runs that weren't added for it."]}}